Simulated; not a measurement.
{"formula": "InGa2Cl7", "space_group": "Pna2_1", "property": "effective masses", "method": {"name": "r²SCAN+rVV10 without spin–orbit coupling or phonons, as the bare bands' conductivity masses, averaged over each edge's carriers at 300 K", "program": "The DFT code and BoltzTraP2 26.3.1", "known_error": "In our tests against HSE06 with spin–orbit coupling, r²SCAN's mean masses were 8% off for the electrons of 12 semiconductors and 13% off for the holes of nine, which were mostly too light."}, "notes": ["A carrier's mass is the harmonic mean over directions.", "The distance to the next band is the least at one k-point, among the states within 0.1 eV of the edge.", "The remaining notes are on the crystal's structure and ground state.", "The gap of a halide in r²SCAN+rVV10 is typically 25 to 35% too narrow, by our tests."], "structure": {"cell": {"a": 11.675, "b": 8.744, "c": 10.622}, "sites": [["In", "4a", 0.1127, 0.1311, 0], ["Ga", "4a", 0.1108, 0.621, 0.1334], ["Ga", "4a", 0.1769, 0.0725, 0.3758], ["Cl", "4a", 0.0036, 0.8083, 0.1933], ["Cl", "4a", 0.0151, 0.171, 0.3217], ["Cl", "4a", 0.0242, 0.4652, 0.0072], ["Cl", "4a", 0.1616, 0.8674, 0.4906], ["Cl", "4a", 0.2089, 0.5114, 0.2787], ["Cl", "4a", 0.2044, 0.5497, 0.7221], ["Cl", "4a", 0.2441, 0.7492, 0.0107]], "relaxed_in": "r²SCAN+rVV10", "starting_structure": "a calculated one from the Materials Project"}, "values": {"electron_mass_mₑ": 2.9, "electron_masses_by_direction_mₑ": {"along c": 2.3, "along b": 3.0, "along a": 3.5}, "electron_density_of_states_mass_mₑ": 4.1, "effective_density_of_conduction_states_at_300_K_per_cm3": 2.1e+20, "conduction_bottom_at": "Γ", "distance_to_the_next_conduction_band_eV": 0.0, "hole_mass_mₑ": 2.1, "hole_masses_by_direction_mₑ": {"along a": 1.3, "along c": 2.9, "along b": 3.0}, "hole_density_of_states_mass_mₑ": 2.0, "effective_density_of_valence_states_at_300_K_per_cm3": 7.2e+19, "valence_top_at": "Γ", "distance_to_the_next_valence_band_eV": 0.08}, "ground_state": {"method": "r²SCAN+rVV10", "program": "dft", "energy_above_hull_meV_per_atom": 0, "magnetic_order": "none"}, "run_times": {"this_property": ["r²SCAN+rVV10 single point with band energies, 7 runs (40 atoms, 12 k-points): from 13 s (bands at 1 k-point) to 6.0 min (bands at 320 k-points) on 16 vCPUs (AMD EPYC), summing to 16 min.", "BoltzTraP2, band interpolation and Boltzmann transport (40 atoms, 12 bands, 432 irreducible k-points): 7 s on 4 vCPUs (AMD EPYC).", "Together these used 4.4 vCPU-hours."]}}